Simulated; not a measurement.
{"material": "amorphous La₁O₁.₀₉N₀.₂₇ on monolayer WS₂", "family": "amorphous insulators on monolayer channels", "design": {"channel": "WS2", "host": "La", "guest": null, "share": 0.1, "nitrogen": 0.2}, "what": "one periodic stack of amorphous La₁O₁.₀₉N₀.₂₇ and monolayer WS₂, with two interfaces", "formula": "La42W12H8N12O49S24", "method": "A stack is periodic, with one perfect trigonal prismatic sheet of 12 formula units between the two faces of a film of the insulator. The film was melted and quenched alone by the learned potential PET-MAD, with every mass set to 25 u, and four hydrogens on each face, which extra anions balance (two H₂O in an oxide). Restraints kept it within 21 Å, the anions apart, and each hydrogen on an anion near its face. That potential, with D3's dispersion, laid the sheet on the film and set the stack's height. Then r²SCAN+rVV10 relaxed its atoms for up to about eight steps at Γ, and r²SCAN at one other k-point lined up the sheet and the film's middle by the potentials at their atoms. The insulator's edges are medians over 6 cells of the glass alone, which PET-MAD quenched and r²SCAN relaxed. They are from PBE0 with 1/ε∞ of exact exchange, in one snapshot of PET-MAD's zero-point and 300 K vibrations. The sheet is cut from the 2H crystal, as r²SCAN+rVV10 relaxes that. Its edges are the free sheet's in HSE06, each moved as spin–orbit coupling moves r²SCAN's. The code is our DFT code, but for the crystal, the spin–orbit shifts and the glass's ε∞, which are VASP's.", "check_against_measurements": {"summary": "This method failed its check, against 20 barriers for holes by photoemission on MoS₂ and WS₂ of one or more layers. A change of insulator was 1.31 eV off (root mean square), where 0.5 was allowed and predicting no change gives 1.28. The values were 1.0 eV off, and the worst, one each of TiO₂ and ZnO, 2.5 eV. Three changes of channel on silica were 0.95 eV off, against 0.57. Six conduction edges by internal photoemission were from 0.4 eV too low to 1.4 eV too high. These figures are from before hydrogen was tethered to the anions in the melt. The channel's gap, which the barrier for electrons subtracts, is unchecked, as are the density, the permittivity and the bonds.", "properties": {}}, "caveats": ["The barriers rest on the dipoles of the film's faces, which the potential and the assumed amount of hydrogen set, and the standard errors leave that out. The potential feels no long-range field, and nothing keeps a film unpolarised. So a stack's barriers are for the film's middle, between faces whose own can differ by 2 eV. An insulator that is grown on a sheet may meet it quite differently, and its screening of the sheet's gap isn't included.", "A stack has a gap if r²SCAN gives it over 0.3 eV at its one k-point. The others are averaged in, and the mean is unsound if they are the majority.", "By our own rule, a cell is partly crystallised if its cations' strongest Bragg peak is over half a perfect crystal's. Glassy ones have 0.15 to 0.4 of it, and some lie between.", "The hybrid's gaps of these glasses can miss those of real films by about 2 eV either way. Silica's is 9.9 eV against a measured 8.9 (Afanas'ev and Stesmans, 2000).", "The quick quench leaves defects in some films, such as molecules of water, or silicon with under four anions."], "this_stack": {"electron_barrier_ev": null, "hole_barrier_ev": null, "r2scan_gap_at_one_k_point_ev": 0.03}, "mean_of_all_stacks": {"electron_barrier_ev": null, "hole_barrier_ev": null, "percent_with_a_gap": 0.0}, "partly_crystallised": false, "strongest_bragg_peak_of_the_cations": 0.478, "closest_pair_across_without_hydrogen": {"atoms": "S–La", "angstrom": 3.08}, "hydrogens_on_no_anion": 0, "quench_ps": 15.3, "structure_from_learned_potential": {"lattice_angstrom": [[10.97, 0.0, 0.0], [-5.485, 9.5, 0.0], [0.0, 0.0, 25.741]], "sites_fractional": [["W", 0.1912, 0.6772, 0.0431], ["S", 0.8575, 0.3438, 0.9814], ["S", 0.8565, 0.3448, 0.1016], ["W", 0.359, 0.0109, 0.0447], ["S", 0.0255, 0.6787, 0.9815], ["S", 0.0241, 0.676, 0.1029], ["W", 0.1913, 0.1786, 0.044], ["S", 0.856, 0.8432, 0.983], ["S", 0.8589, 0.8454, 0.1031], ["W", 0.3559, 0.5098, 0.0427], ["S", 0.025, 0.1769, 0.9824], ["S", 0.0242, 0.1785, 0.1042], ["W", 0.5236, 0.8449, 0.0434], ["S", 0.1903, 0.5106, 0.9818], ["S", 0.1899, 0.51, 0.1037], ["W", 0.5238, 0.3447, 0.0422], ["S", 0.1927, 0.0116, 0.9855], ["S", 0.1909, 0.0107, 0.1047], ["W", 0.6902, 0.6765, 0.0426], ["S", 0.3562, 0.3437, 0.9816], ["S", 0.3585, 0.3452, 0.1038], ["W", 0.8573, 0.0115, 0.0433], ["S", 0.5241, 0.678, 0.9819], ["S", 0.5225, 0.6771, 0.1028], ["W", 0.6897, 0.1763, 0.0422], ["S", 0.3574, 0.845, 0.9825], ["S", 0.3573, 0.8436, 0.1051], ["W", 0.858, 0.512, 0.0415], ["S", 0.5228, 0.1765, 0.9819], ["S", 0.5261, 0.1809, 0.1038], ["W", 0.0244, 0.8427, 0.0435], ["S", 0.6906, 0.5114, 0.981], ["S", 0.6913, 0.5097, 0.1026], ["W", 0.0249, 0.3442, 0.0426], ["S", 0.6901, 0.0088, 0.9824], ["S", 0.691, 0.0117, 0.1042], ["La", 0.021, 0.0374, 0.4895], ["La", 0.6117, 0.311, 0.4958], ["La", 0.682, 0.0303, 0.4675], ["La", 0.6828, 0.6772, 0.4859], ["O", 0.1613, 0.0679, 0.2243], ["La", 0.9942, 0.3934, 0.4522], ["O", 0.7992, 0.2585, 0.511], ["O", 0.2199, 0.3321, 0.7448], ["N", 0.5514, 0.1152, 0.2357], ["N", 0.0073, 0.6842, 0.6406], ["O", 0.1861, 0.4207, 0.8477], ["O", 0.6353, 0.2503, 0.7191], ["O", 0.5463, 0.4768, 0.7727], ["O", 0.6729, 0.6713, 0.8527], ["O", 0.313, 0.6567, 0.3234], ["N", 0.5545, 0.4435, 0.2318], ["O", 0.0374, 0.0388, 0.3248], ["O", 0.8561, 0.8693, 0.2473], ["La", 0.689, 0.4796, 0.3611], ["La", 0.6913, 0.6982, 0.2022], ["O", 0.6917, 0.0388, 0.6431], ["O", 0.5182, 0.7139, 0.2442], ["La", 0.9952, 0.1339, 0.2433], ["O", 0.4049, 0.3015, 0.3387], ["O", 0.2043, 0.0877, 0.4321], ["O", 0.6603, 0.9986, 0.7791], ["La", 0.7639, 0.6675, 0.7745], ["N", 0.8979, 0.17, 0.4115], ["N", 0.4343, 0.7241, 0.8334], ["O", 0.7137, 0.3745, 0.6012], ["La", 0.0987, 0.8055, 0.7289], ["La", 0.9143, 0.5737, 0.5544], ["O", 0.9261, 0.2691, 0.7587], ["O", 0.3046, 0.2253, 0.8363], ["O", 0.0014, 0.0898, 0.6445], ["O", 0.7981, 0.0608, 0.2908], ["O", 0.4869, 0.1116, 0.8167], ["O", 0.7541, 0.6863, 0.5723], ["N", 0.5057, 0.4464, 0.523], ["La", 0.2941, 0.0299, 0.8721], ["La", 0.417, 0.2426, 0.7518], ["N", 0.4009, 0.8835, 0.5972], ["La", 0.3858, 0.7082, 0.4078], ["O", 0.3034, 0.9736, 0.3105], ["O", 0.3263, 0.0006, 0.7088], ["O", 0.1603, 0.3511, 0.2953], ["La", 0.1609, 0.2343, 0.3744], ["La", 0.8922, 0.2026, 0.5862], ["O", 0.2084, 0.8629, 0.8101], ["O", 0.9262, 0.5729, 0.7599], ["La", 0.416, 0.5182, 0.2988], ["La", 0.1344, 0.488, 0.7732], ["O", 0.2337, 0.6942, 0.722], ["O", 0.403, 0.2721, 0.6557], ["O", 0.8906, 0.7145, 0.3397], ["O", 0.1343, 0.6024, 0.5301], ["O", 0.9589, 0.3545, 0.2186], ["La", 0.2791, 0.8638, 0.5198], ["O", 0.8645, 0.8563, 0.4333], ["La", 0.6965, 0.8911, 0.8566], ["La", 0.8548, 0.4262, 0.6832], ["La", 0.732, 0.2308, 0.8076], ["O", 0.9972, 0.5272, 0.382], ["La", 0.8, 0.8814, 0.3451], ["La", 0.2144, 0.6449, 0.6307], ["O", 0.8057, 0.7952, 0.6923], ["O", 0.7849, 0.3905, 0.2992], ["La", 0.3781, 0.1792, 0.2587], ["La", 0.0062, 0.7351, 0.4174], ["La", 0.7378, 0.1763, 0.3436], ["La", 0.4313, 0.4977, 0.8487], ["La", 0.0611, 0.1808, 0.8291], ["O", 0.6183, 0.2658, 0.403], ["N", 0.8366, 0.1457, 0.8685], ["N", 0.3888, 0.5642, 0.6101], ["O", 0.2344, 0.4605, 0.4297], ["O", 0.5022, 0.7567, 0.4941], ["O", 0.1681, 0.7167, 0.2475], ["O", 0.4805, 0.0627, 0.4855], ["O", 0.5815, 0.6349, 0.3679], ["La", 0.3826, 0.0591, 0.3951], ["La", 0.5731, 0.8248, 0.5903], ["O", 0.7954, 0.9721, 0.5365], ["La", 0.9426, 0.8583, 0.6159], ["O", 0.0572, 0.8585, 0.5292], ["N", 0.8075, 0.5508, 0.4654], ["O", 0.8736, 0.9304, 0.7912], ["La", 0.4199, 0.8888, 0.7712], ["La", 0.3048, 0.4739, 0.5217], ["O", 0.0883, 0.2607, 0.5296], ["La", 0.829, 0.0244, 0.7161], ["O", 0.5617, 0.9542, 0.3834], ["La", 0.0552, 0.8484, 0.269], ["N", 0.0328, 0.3976, 0.6438], ["O", 0.2541, 0.8182, 0.4278], ["N", 0.0471, 0.9803, 0.8794], ["La", 0.069, 0.5166, 0.2979], ["La", 0.4027, 0.8473, 0.2633], ["La", 0.5028, 0.1075, 0.6449], ["La", 0.2024, 0.3107, 0.6587], ["O", 0.877, 0.6264, 0.2132], ["La", 0.7343, 0.3636, 0.2139], ["La", 0.5642, 0.4859, 0.6135], ["H", 0.0191, 0.3999, 0.1891], ["H", 0.4951, 0.4248, 0.1984], ["H", 0.9475, 0.6471, 0.1868], ["H", 0.5973, 0.0829, 0.2081], ["H", 0.01, 0.9639, 0.9169], ["H", 0.3535, 0.7028, 0.8587], ["H", 0.9798, 0.8921, 0.8601], ["H", 0.8618, 0.195, 0.9036]]}, "structure_after_r2scan": {"lattice_angstrom": [[10.97, 0.0, 0.0], [-5.485, 9.5, 0.0], [0.0, 0.0, 25.741]], "sites_fractional": [["W", 0.1749, 0.6642, 0.0401], ["S", 0.8415, 0.3313, 0.9789], ["S", 0.8406, 0.3313, 0.0997], ["W", 0.3426, 0.9975, 0.0421], ["S", 0.0094, 0.6653, 0.9786], ["S", 0.0099, 0.6631, 0.101], ["W", 0.1749, 0.1658, 0.0426], ["S", 0.8389, 0.8302, 0.9807], ["S", 0.8422, 0.8329, 0.1012], ["W", 0.3415, 0.4962, 0.0412], ["S", 0.0093, 0.1644, 0.9799], ["S", 0.007, 0.1652, 0.1024], ["W", 0.5102, 0.8326, 0.0406], ["S", 0.176, 0.4975, 0.9794], ["S", 0.1745, 0.4979, 0.1014], ["W", 0.5081, 0.333, 0.0409], ["S", 0.1751, 0.9987, 0.9833], ["S", 0.1739, 0.9957, 0.1027], ["W", 0.6734, 0.6631, 0.041], ["S", 0.3404, 0.3301, 0.9801], ["S", 0.3423, 0.3314, 0.103], ["W", 0.8404, 0.9998, 0.0406], ["S", 0.5078, 0.6636, 0.9798], ["S", 0.5071, 0.6652, 0.102], ["W", 0.6753, 0.1612, 0.0397], ["S", 0.3426, 0.8323, 0.9796], ["S", 0.3419, 0.8296, 0.1019], ["W", 0.8422, 0.5003, 0.0397], ["S", 0.5079, 0.1651, 0.9801], ["S", 0.5107, 0.166, 0.1017], ["W", 0.0072, 0.8277, 0.0411], ["S", 0.6733, 0.4981, 0.9793], ["S", 0.6757, 0.4972, 0.1016], ["W", 0.0085, 0.3308, 0.0402], ["S", 0.6757, 0.9969, 0.9782], ["S", 0.6746, 0.9978, 0.1022], ["La", 0.0224, 0.038, 0.5012], ["La", 0.622, 0.3201, 0.4985], ["La", 0.6961, 0.0448, 0.4632], ["La", 0.674, 0.6786, 0.4776], ["O", 0.1729, 0.0693, 0.2231], ["La", 0.99, 0.4187, 0.4442], ["O", 0.8163, 0.2804, 0.5079], ["O", 0.1751, 0.2474, 0.7353], ["N", 0.5605, 0.121, 0.245], ["N", 0.0096, 0.6852, 0.6447], ["O", 0.2024, 0.4214, 0.8365], ["O", 0.6373, 0.2751, 0.7252], ["O", 0.4916, 0.4874, 0.7698], ["O", 0.6832, 0.6761, 0.8453], ["O", 0.3161, 0.6466, 0.3267], ["N", 0.5584, 0.4394, 0.2389], ["O", 0.028, 0.0313, 0.3225], ["O", 0.8698, 0.8756, 0.2377], ["La", 0.7341, 0.4964, 0.3661], ["La", 0.6913, 0.6928, 0.2074], ["O", 0.7103, 0.0752, 0.6453], ["O", 0.566, 0.7275, 0.2683], ["La", 0.003, 0.1355, 0.2431], ["O", 0.3874, 0.278, 0.347], ["O", 0.1806, 0.0657, 0.4347], ["O", 0.6784, 0.0134, 0.7795], ["La", 0.7256, 0.6719, 0.7579], ["N", 0.8983, 0.1916, 0.4057], ["N", 0.4692, 0.7568, 0.8484], ["O", 0.7308, 0.3876, 0.6], ["La", 0.1032, 0.8017, 0.7377], ["La", 0.9255, 0.5923, 0.5495], ["O", 0.9257, 0.2953, 0.7573], ["O", 0.3081, 0.2221, 0.841], ["O", 0.9928, 0.0793, 0.6359], ["O", 0.7925, 0.0571, 0.2837], ["O", 0.4928, 0.1109, 0.8209], ["O", 0.7622, 0.6993, 0.566], ["N", 0.506, 0.4478, 0.5255], ["La", 0.3014, 0.0273, 0.8742], ["La", 0.4093, 0.2442, 0.7526], ["N", 0.4156, 0.887, 0.6037], ["La", 0.3735, 0.7163, 0.4121], ["O", 0.2995, 0.9678, 0.3165], ["O", 0.3394, 0.0074, 0.7156], ["O", 0.1656, 0.3447, 0.2973], ["La", 0.133, 0.2171, 0.3776], ["La", 0.8943, 0.2253, 0.5852], ["O", 0.2239, 0.8567, 0.8169], ["O", 0.8891, 0.5958, 0.7541], ["La", 0.4258, 0.5091, 0.3145], ["La", 0.164, 0.4588, 0.7526], ["O", 0.2368, 0.6915, 0.7267], ["O", 0.4138, 0.2744, 0.6539], ["O", 0.8892, 0.7319, 0.3372], ["O", 0.1465, 0.6102, 0.5342], ["O", 0.9651, 0.3533, 0.2144], ["La", 0.2968, 0.8749, 0.5246], ["O", 0.8603, 0.8817, 0.4365], ["La", 0.7283, 0.9045, 0.8539], ["La", 0.8589, 0.4377, 0.686], ["La", 0.7354, 0.2381, 0.8094], ["O", 0.0027, 0.5613, 0.376], ["La", 0.7774, 0.8707, 0.3386], ["La", 0.2236, 0.6474, 0.632], ["O", 0.7429, 0.7979, 0.6755], ["O", 0.806, 0.3942, 0.2975], ["La", 0.3792, 0.1773, 0.2651], ["La", 0.0222, 0.7844, 0.4156], ["La", 0.7298, 0.1714, 0.3386], ["La", 0.4432, 0.5174, 0.8544], ["La", 0.0781, 0.1778, 0.8278], ["O", 0.6364, 0.2694, 0.4053], ["N", 0.8552, 0.1553, 0.874], ["N", 0.3902, 0.5641, 0.6112], ["O", 0.2242, 0.4618, 0.4303], ["O", 0.4996, 0.7626, 0.4931], ["O", 0.1832, 0.7202, 0.2479], ["O", 0.4895, 0.0741, 0.4874], ["O", 0.593, 0.6268, 0.381], ["La", 0.3859, 0.0799, 0.3991], ["La", 0.5997, 0.8418, 0.5972], ["O", 0.7954, 0.0013, 0.5375], ["La", 0.937, 0.849, 0.6208], ["O", 0.0678, 0.8625, 0.5338], ["N", 0.8211, 0.569, 0.4611], ["O", 0.8882, 0.9264, 0.7775], ["La", 0.4318, 0.8901, 0.7756], ["La", 0.308, 0.4834, 0.5206], ["O", 0.1128, 0.2624, 0.5446], ["La", 0.8558, 0.0601, 0.7134], ["O", 0.557, 0.9419, 0.3756], ["La", 0.0601, 0.8497, 0.2685], ["N", 0.0558, 0.4022, 0.6539], ["O", 0.2538, 0.8317, 0.433], ["N", 0.0304, 0.9598, 0.8757], ["La", 0.0791, 0.5135, 0.2961], ["La", 0.4149, 0.8514, 0.2767], ["La", 0.51, 0.113, 0.6498], ["La", 0.207, 0.2865, 0.6416], ["O", 0.8811, 0.6228, 0.2112], ["La", 0.7387, 0.362, 0.2157], ["La", 0.5747, 0.4982, 0.6119], ["H", 0.0287, 0.3985, 0.1858], ["H", 0.4895, 0.4208, 0.2083], ["H", 0.97, 0.6398, 0.1968], ["H", 0.6284, 0.0883, 0.2319], ["H", 0.9999, 0.9082, 0.9101], ["H", 0.3703, 0.7297, 0.862], ["H", 0.9813, 0.8814, 0.8487], ["H", 0.9147, 0.2503, 0.8924]]}, "definitions": "The barrier for holes is the channel's valence edge less the insulator's, and that for electrons is the insulator's conduction edge less the channel's. By our own rule, the glass's valence edge passes over one filled level for every 20 anions, which in oxides usually puts it 0.2 to 0.7 eV under the highest, and with nitrogen can put it further. Its conduction edge passes over up to as many empty levels that are spread over fewer than ten atoms.", "notes_on_the_results": {"why_null": "Most of this design's stacks have no gap, so charge can cross their interfaces and pin the line-up. The mean barriers are left null, as are those of each stack with no gap."}, "run_times": ["r²SCAN and HSE06 on the channel in our DFT code, 2 runs (3 to 12 atoms): 22 to 28 s each on 16 vCPUs (AMD EPYC, Intel Xeon).", "melt, quench and vibrations of the glass with PET-MAD, 6 runs (92 atoms): 1,346 to 2,414 s each on 4 vCPUs (AMD EPYC).", "r²SCAN relaxation of the glass in our DFT code, 6 runs (92 atoms): 142 to 926 s each on 16 vCPUs (AMD EPYC, Intel Xeon).", "levels of the glass in our DFT code, once with HSE06 and twice with dielectric-dependent PBE0, 6 runs (92 atoms): 283 to 610 s each on 16 vCPUs (AMD EPYC, Intel Xeon).", "melt and quench of the film with PET-MAD, 16 runs (111 atoms): 1,214 to 1,826 s each on 4 vCPUs (AMD EPYC).", "relaxation of the sheet on the film with PET-MAD and D3, 16 runs (147 atoms): 269 to 504 s each on 4 vCPUs (AMD EPYC).", "r²SCAN+rVV10 relaxation of the stack in our DFT code, 16 runs (147 atoms): 82 to 388 s each on 16 vCPUs (AMD EPYC, Intel Xeon)."]}